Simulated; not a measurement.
{"formula": "YNi3Cu9", "space_group": "C2/m", "property": "electric field gradients and quadrupole couplings", "method": {"name": "r²SCAN", "program": "our DFT code", "known_error": "In our tests on 74 crystals, 83 quadrupole couplings of various elements lay typically 10% from the measured ones, and within 25% four times in five, though small ones can be far off."}, "notes": ["The gradients are for atoms at rest. Vzz is the tensor's principal value of largest size. A coupling is the size of eQVzz/h, for the isotope's tabulated quadrupole moment Q (Stone, IAEA, INDC(NDS)-0833, 2021). A site's number counts its element's sites in the structure's order."], "caution": "Some of these results are doubtful; see the notes after them.", "structure": {"cell": {"a": 4.768, "b": 11.694, "c": 6.288, "beta": 111.27}, "sites": [["Y", "2a", 0, 0, 0], ["Ni", "2c", 0, 0, 0.5], ["Ni", "4e", 0.25, 0.25, 0], ["Cu", "2d", 0, 0.5, 0.5], ["Cu", "8j", 0.1112, 0.3879, 0.2229], ["Cu", "8j", 0.1648, 0.1776, 0.3511]], "relaxed_in": "r²SCAN", "starting_structure": "a calculated one from the Alexandria database"}, "values": {"sites": {"Y": {"Vzz_1e21_V_per_m2": 1.77, "asymmetry": 0.51}, "Ni1": {"Vzz_1e21_V_per_m2": -2.89, "asymmetry": 0.94, "isotope": "61Ni", "quadrupole_coupling_size_MHz": 11.3, "highest_NQR_line_MHz": 6.43}, "Ni2": {"Vzz_1e21_V_per_m2": -2.87, "asymmetry": 0.68, "isotope": "61Ni", "quadrupole_coupling_size_MHz": 11.2, "highest_NQR_line_MHz": 6.03}, "Cu1": {"Vzz_1e21_V_per_m2": -4.27, "asymmetry": 0.56, "Vzz_axis": "at 20° to its shortest bond (to Ni)", "isotope": "63Cu", "quadrupole_coupling_size_MHz": 22.7, "highest_NQR_line_MHz": 11.9}, "Cu2": {"Vzz_1e21_V_per_m2": -4.32, "asymmetry": 0.15, "Vzz_axis": "at 35° to its shortest bond (to Ni)", "isotope": "63Cu", "quadrupole_coupling_size_MHz": 23.0, "highest_NQR_line_MHz": 11.5}, "Cu3": {"Vzz_1e21_V_per_m2": 2.86, "asymmetry": 0.91, "Vzz_axis": "towards a neighbouring Cu", "isotope": "63Cu", "quadrupole_coupling_size_MHz": 15.2, "highest_NQR_line_MHz": 8.59}}}, "ground_state": {"method": "r²SCAN", "program": "our DFT code", "energy_above_hull_meV_per_atom": 30, "magnetic_order": "none"}, "notes_on_the_results": {"notes": ["By Löwdin's projections, Cu1's d orbitals hold 9.77 electrons, and dxy + dx²−y² − (dxz + dyz)/2 − dz² is +0.02, with z along the axis of Vzz; Cu2's d orbitals hold 9.76 electrons, and dxy + dx²−y² − (dxz + dyz)/2 − dz² is +0.02, with z along the axis of Vzz; Cu3's d orbitals hold 9.78 electrons, and dxy + dx²−y² − (dxz + dyz)/2 − dz² is 0.00, with z along the axis of Vzz. These counts move charge from anions to cations, so they compare only between sites with like neighbours, and to about 0.03 electron. A positive imbalance makes Vzz more positive, but uneven p orbitals, which aren't counted, often outweigh it.", "The gradient at Ni1 and Ni2 is less sure than the known error says. In our repeats of gradients over 0.3 × 10²¹ V/m² that passed our other checks, our DFT code's and VASP's sizes differed by over a quarter at 17 of 48 sites of Ni and 12 of 44 of Ir, against 4% of all others.", "At Y, Ni1 and Ni2, a coarser mesh of k-points may change the gradient by up to a quarter, or by 0.04 × 10²¹ V/m² where it is small.", "Where the asymmetry is near 1, Vzz's sign and axis say little."]}, "run_times": {"this_property": ["Our DFT code, r²SCAN single point with electric field gradients, 2 runs (13 atoms): 31 s (640 k-points) and 68 s (1,176 k-points) on 16 vCPUs (AMD EPYC).", "Our DFT code, r²SCAN single point (13 atoms, 640 k-points): 42 s on 16 vCPUs (AMD EPYC).", "Together these used 38 vCPU-minutes."]}}